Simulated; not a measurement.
{"formula": "Ti7SiN8", "space_group": "Fm-3m", "property": "plasma frequency and Fermi velocity", "method": {"name": "r²SCAN", "program": "The DFT code and BoltzTraP2 26.3.1", "known_error": "In our tests on 28 metals, its plasma frequencies missed the measured ones by 13% in the median and were mostly too high, most of all in the magnets Fe and FeSn, at 1.7 and 2.6 times the measured."}, "notes": ["BoltzTraP2 interpolated the bands from 816 irreducible k-points. The sums over the Fermi surface are at 300 K, without spin–orbit coupling. The plasma frequency is Drude's, unscreened. All electrons are taken to have one mean free path λ, which isn't calculated. Correlations that make electrons heavier are left out."], "structure": {"cell": {"a": 8.403}, "sites": [["Ti", "4a", 0, 0, 0], ["Ti", "24d", 0, 0.25, 0.25], ["Si", "4b", 0.5, 0.5, 0.5], ["N", "8c", 0.25, 0.25, 0.25], ["N", "24e", 0.2688, 0, 0]], "relaxed_in": "r²SCAN", "starting_structure": "an ordered model of a disordered alloy, made by putting other elements into a structure from the Materials Project or the Crystallography Open Database and relaxing it with the learned potential PET-OMat"}, "values": {"plasma_frequency_eV": 5.3, "rms_fermi_velocity_1e5_m_per_s": 4.54, "resistivity_times_mean_free_path_1e-16_ohm_m2": 8.39}, "ground_state": {"method": "r²SCAN", "program": "dft", "energy_above_hull_meV_per_atom": 175, "magnetic_order": "none"}, "run_times": {"this_property": ["r²SCAN single point with band energies, 2 runs (16 atoms, 7×7×7 k-mesh): 11 s (bands at 29 k-points) and 13 s (bands at 56 k-points) on 4 vCPUs (AMD EPYC).", "r²SCAN single point with band energies, 7 runs (16 atoms, 7×7×7 k-mesh): from 9 s (bands at 145 k-points) to 18 s (bands at 816 k-points) on 16 vCPUs, summing to 83 s.", "BoltzTraP2, band interpolation and Boltzmann transport, 5 runs (16 atoms, 6 bands): from 6 s (29 irreducible k-points) to 17 s (816 irreducible k-points) on 4 vCPUs (Intel Xeon), summing to 46 s.", "Together these used 27 vCPU-minutes."]}}